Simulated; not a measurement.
{"fragment": "SiF2I", "formula": "SiF2I", "face": "hexagonal MoSi₂(10-11)", "about": "Part of a network of reactions for the thermal atomic layer deposition of MoSi2 on itself. The slab was cut from the crystal at rev-vdW-DF2's lattice (a = 4.612, c = 6.600 Å), and is 6.8 Å thick, with its lowest 45% of atoms held and Si outermost. In rev-vdW-DF2 it had the lowest surface energy, by only 0.7%, of 24 endings of 6 low-index faces that aren't polar, each in its smallest cell, at chemical potentials midway between those of the film's equilibria with its two neighbouring solids. In rev-vdW-DF2's tests of this slab with Cl, CO and an adatom, a finer k-mesh than the energies' moved an energy of adsorption by up to 0.02 eV (1.5%), a wider cell (where the site was the same) by 0.02 eV (1.3%), and more held layers by 0.03 eV (2.0%), where the percentages are of those energies' mean size. The solid MoSi2 of a cycle's reactions is the usual form, against which this one's static energy is +0.028 eV an atom in rev-vdW-DF2. The film is taken to be this form of the crystal, though it may grow in another, or be amorphous.", "method": "Plane-wave PAW DFT. rev-vdW-DF2 made the structures and vibrations, from starts that learned potentials proposed, and r²SCAN+rVV10, optB88-vdW and RPBE are single points on those structures. optB88-vdW is close kin to rev-vdW-DF2, so their agreement shows little, and RPBE has no dispersion, so it binds large fragments too weakly. A star marks what is adsorbed. Each fragment is alone in its cell on a clean face, where a film that grows is crowded and rough. Energies are electronic, with no zero-point energy unless they say so. The slab is Mo18Si42, with its lowest 27 atoms held, in a cell of 1.07 nm² by 22.5 Å, with a dipole correction. Its k-mesh is 2×2 shifted for structures and 3×3 for energies, which are extrapolated from a Gaussian smearing of 0.2 eV. Each energy had a search for lower electronic states. rev-vdW-DF2's also tested for a magnet, and the other methods have spin only where it found one. Free molecules and solids were relaxed in rev-vdW-DF2 too, in cells and meshes of their own, and each method has one cutoff for them and the slab. Atoms count as bonded within 1.22 times the sum of their covalent radii plus 0.1 Å, and hollows of different stacking aren't told apart. Wavenumbers are with the slab held still, so by the reduced mass the stretch of a bond to one of its atoms is too low, by up to about half where that atom is much the lighter.", "search": "The learned potential PET-MAD relaxed 112 starts, which were made by docking it at random sites. It then tried 64 changes to the lowest. Another learned potential relaxed 144 more starts. DFT relaxed 5 of the proposed structures.", "known_errors": ["Against 9 binding energies of H, O and small molecules on Ru, Rh and Ir, derived from measurements, the mean absolute error was 0.33 eV (29% of the mean size) in rev-vdW-DF2, 0.49 (43%) in r²SCAN+rVV10, 0.33 (29%) in optB88-vdW and 0.29 (25%) in RPBE. In rev-vdW-DF2, all of them were too strong. RPBE's error is mostly that of NH₃ and two alkanes, which it binds too weakly or not at all. In rev-vdW-DF2, 7 differences between them of over 0.2 eV (0.61 on average) were 25% off, and 100% had the right sign. So rev-vdW-DF2 missed our pass mark (0.2 eV and 25%, with differences under 50% off and 85% right in sign). Trends between faces are barely tested. No measured case had a halogen, a precursor or a large ligand, or was on Mo or a compound.", "A random 75 early fragments were searched again, about three times as hard and from another seed. In rev-vdW-DF2 that found a state over 0.1 eV lower (3% of a mean formation energy) in 6 of them, by at most 0.8 eV. The larger ones among them had had about 50 to 65 starts on PET-MAD, where later ones have 112."], "first_starts_that_became_something_else_on_PET-MAD": {"SiF2* + I*": 24, "SiFI* + F*": 8, "SiF* + F* + I*": 1}, "formation_energy_eV": {"reaction": "2 HF(g) + SiH4(g) + HI(g) → SiF2I* + 3.5 H2(g)", "rev-vdW-DF2": -4.19, "r²SCAN+rVV10": -4.41, "optB88-vdW": -4.28, "RPBE": -2.99, "range": "1.42 eV, 36% of their mean size (0.22 eV without RPBE)", "signs": "agree"}, "in_rev-vdW-DF2": {"bonded": "Si to 1 Mo and 1 Si; I to 1 Si", "bonds_to_the_slab_Å": {"Si2–Mo(s)": [2.45], "Si2–Si(s)": [2.88], "I4–Si(s)": [2.7]}, "own_bonds_Å": {"F1–Si2": 1.63, "Si2–F3": 1.61, "Si2–I4": 2.93}, "bader_charge_e": -0.38, "bader_charges_e": {"F1": -0.87, "Si2": 1.69, "F3": -0.86, "I4": -0.34}, "work_function_eV": {"clean": 5.07, "with_it": 5.34}, "d_band_centre_of_the_bonded_atoms_when_clean_eV": -0.1, "largest_move_of_a_slab_atom_Å": 0.25, "wavenumbers_cm-1": "36 51 58 83 102 134 175 189 232 362 774 831", "poses_and_their_eV_above_it_on_the_structures_mesh": [["Si to 1 Mo and 1 Si; I to 1 Si", 0.0], ["Si to 1 Si; I to 1 Mo and 1 Si", 0.21], ["Si to 1 Mo", 0.32], ["Si to 1 Si", 0.41]], "structure_Å": "F1 0.00 0.00 2.09; Si2 -1.41 0.03 1.28; F3 -2.37 0.60 2.44; I4 -1.66 -2.79 2.01; Mo(s) -1.52 0.49 -1.13; Si(s) -3.82 -0.87 -0.02; Si(s) -2.22 -3.56 -0.51"}, "run_times": ["a search for a fragment's poses with the learned potential PET-MAD (64 atoms): 392 s on 16 vCPUs (AMD EPYC).", "relaxations with a learned potential, and not DFT (64 atoms): 22 s on one shared H100.", "rev-vdW-DF2 relaxation of a slab, 6 runs (60 to 64 atoms): 35 to 127 s each on 16 vCPUs (AMD EPYC, Intel Xeon).", "rev-vdW-DF2 single point on a slab, with a search for lower electronic states, 3 runs (60 to 64 atoms): 17 to 202 s each on 16 vCPUs (AMD EPYC).", "r²SCAN+rVV10 single point on a slab, with a search for lower electronic states, 2 runs (60 to 64 atoms): 61 to 62 s each on 16 vCPUs (AMD EPYC).", "optB88-vdW single point on a slab, with a search for lower electronic states, 2 runs (60 to 64 atoms): 101 to 111 s each on 16 vCPUs (Intel Xeon).", "RPBE single point on a slab, with a search for lower electronic states, 2 runs (60 to 64 atoms): 15 to 34 s each on 16 vCPUs (AMD EPYC, Intel Xeon).", "rev-vdW-DF2 force constants of an adsorbate by finite differences in the DFT code (64 atoms): 368 s on 16 vCPUs (AMD EPYC)."]}